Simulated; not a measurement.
{"formula": "Ag3Sc3ZrSe8", "space_group": "R-3m", "property": "refractive index and optical absorption", "method": {"name": "r²SCAN by independent particles, moved to HSE06's gap, without excitons, local fields, phonons or spin–orbit coupling", "program": "dft", "known_error": "In our tests on 54 crystals with direct gaps over 1.2 eV, it missed the refractive index measured below the gap by 3% on average, while Abbe numbers were about a quarter too high, and absorption near the edge was often only half the measured."}, "notes": ["The onsets share the error of HSE06's gap. In our tests on nine compounds of Cu with an early transition metal, HSE06 was usually too wide, by 0.3 eV on average, and in two such oxides of Ag it was within 0.25.", "Coordinates of k are in the reciprocal axes of the conventional cell.", "The remaining notes are on the crystal's structure and ground state.", "r²SCAN puts Cu's and Ag's filled d levels too high, so such a compound's gap is typically 0.6 to 1.1 eV too narrow, and can close."], "caution": "Some of these results are doubtful; see the notes after them.", "values": {"refractive_index_at_long_wavelengths": 2.92, "electronic_permittivity": 8.52, "refractive_index_at_589_nm": 3.47, "refractive_index_at_589_nm_by_polarisation": {"across c": 3.61, "along c": 3.2}, "birefringence_at_long_wavelengths": 0.178, "birefringence_at_589_nm": 0.408, "abbe_number": null, "onset_of_direct_absorption_at_1_per_μm_eV": 1.91, "onset_above_band_gap_eV": 0.33, "onset_of_direct_absorption_at_10_per_μm_eV": 2.48, "direct_absorption_at_589_nm_per_μm": 2.5, "efficiency_of_an_ideal_solar_cell_0.5_μm_thick_by_direct_absorption_percent": 19.5}, "structure": {"cell": {"a": 7.803, "c": 19.894}, "sites": [["Ag", "9d", 0.5, 0, 0.5], ["Sc", "9e", 0.5, 0, 0], ["Zr", "3a", 0, 0, 0], ["Se", "6c", 0, 0, 0.2563], ["Se", "18h", 0.1668, 0.8332, 0.5902]], "relaxed_in": "r²SCAN", "starting_structure": "a calculated one from the Alexandria database"}, "ground_state": {"method": "r²SCAN", "program": "dft", "energy_above_hull_meV_per_atom": 38, "magnetic_order": "none"}, "notes_on_the_results": {"notes": ["Every transition is moved up by 0.56 eV, which makes the least direct gap 1.75 eV, as in HSE06. The band gap in HSE06 is 1.58 eV, and without phonons nothing is absorbed between the two.", "The transition across r²SCAN's least direct gap, at the zone-boundary point k = (0, 0, 1.5), is weak: its Kane energy 2|p|²/m is 0.04 eV, as a mean over polarisations (0.06 across c and 0.00 along c). That is summed over the 2 transitions within about 0.03 eV of the lowest. The first transition at that point whose mean Kane energy is 1 eV or more lies 0.56 eV higher.", "Some polarisation reaches 1 per μm at 1.87 eV, and at 2.27 eV all of them do, a spread of 0.40 eV. By axis, it is first reached at 1.87 eV across c and 2.27 eV along c.", "Up to 9 eV, the mean ε₂, smoothed by 0.1 eV, has peaks of 10 at 2.8 eV and 12 at 4.7 eV.", "Light of 589 nm lies above the direct gap, so the index there is the real part of a complex one, which we haven't tested and which can change fast with the wavelength. The mean index rises by 0.6880 from 656 to 486 nm, for an Abbe number of 3.6, which doesn't count, since the crystal absorbs at or near those wavelengths.", "Sunlight (AM1.5G) offers 26.2 mA/cm² above the band gap of 1.58 eV, of which a film 500 nm thick on a mirror, with no reflection at its front, absorbs 16.7 by direct transitions. With only the radiative loss of a perfect absorber with that gap, a film's efficiency would be 19.5%.", "Spin–orbit coupling, which is left out, narrows the least direct gap by 0.14 eV, and may move the onsets by as much."]}, "run_times": {"this_property": ["HSE06 single point with band energies (15 atoms, 50 k-points, bands at 5 k-points): 55 s on 16 vCPUs (AMD EPYC).", "r²SCAN single point with independent-particle optics (15 atoms, 4×4×4 k-mesh, 200 bands, k·p interpolation between the k-points): 2.2 min on 4 vCPUs (AMD EPYC).", "r²SCAN single point with independent-particle optics (15 atoms, 4×4×4 k-mesh, 1 k-point for the optics, 43 empty bands): 30 s on 4 vCPUs (AMD EPYC).", "Together these used 26 vCPU-minutes."]}}